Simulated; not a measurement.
{"formula": "Ca5Bi3O", "space_group": "I4/mcm", "property": "plasma frequency and Fermi velocity", "method": {"name": "r²SCAN+rVV10", "program": "The DFT code and BoltzTraP2 26.3.1", "known_error": "In our tests on 28 metals, its plasma frequencies missed the measured ones by 13% in the median and were mostly too high, most of all in the magnets Fe and FeSn, at 1.7 and 2.6 times the measured."}, "notes": ["BoltzTraP2 interpolated the bands from 5517 irreducible k-points. The sums over the Fermi surface are at 300 K, without spin–orbit coupling. The plasma frequency is Drude's, unscreened. All electrons are taken to have one mean free path λ, which isn't calculated. Correlations that make electrons heavier are left out."], "values": {"plasma_frequency_eV": 2.23, "rms_fermi_velocity_1e5_m_per_s": 4.19, "resistivity_times_mean_free_path_1e-16_ohm_m2": 45.7, "lowest_plasma_frequency_eV": 0.3, "highest_plasma_frequency_eV": 2.72, "resistivity_times_mean_free_path_along_best_axis_1e-16_ohm_m2": 30.7, "resistivity_times_mean_free_path_along_worst_axis_1e-16_ohm_m2": null}, "structure": {"cell": {"a": 8.345, "c": 14.527}, "sites": [["Ca", "4c", 0, 0, 0], ["Ca", "16l", 0.1451, 0.6451, 0.154], ["Bi", "4a", 0, 0, 0.25], ["Bi", "8h", 0.3509, 0.8509, 0], ["O", "4b", 0, 0.5, 0.25]], "relaxed_in": "r²SCAN+rVV10", "starting_structure": "a calculated one from the Alexandria database"}, "ground_state": {"method": "r²SCAN+rVV10", "program": "dft", "energy_above_hull_meV_per_atom": 19, "magnetic_order": "none"}, "notes_on_the_results": {"notes": ["The plasma frequency is 2.72 eV in the ab plane and 0.30 along c, with a root mean square of 2.23.", "The resistivity times λ is 30.7 × 10⁻¹⁶ Ω m² in the ab plane and 2600 along c, with a harmonic mean of 45.7. A product of over 999 isn't given as a value, since it is only rough, and the k-mesh's noise can make it far too low."]}, "run_times": {"this_property": ["r²SCAN+rVV10 single point with band energies, 17 runs (18 atoms, 5×5×5 k-mesh): from 10 s (bands at 22 k-points) to 2.3 min (bands at 1,379 k-points) on 16 vCPUs (AMD EPYC), summing to 18 min.", "BoltzTraP2, band interpolation and Boltzmann transport, 6 runs (18 atoms, 3 bands): from 2 s (50 irreducible k-points) to 23 s (1,939 irreducible k-points) on 4 vCPUs (Intel Xeon), summing to 40 s.", "BoltzTraP2, band interpolation and Boltzmann transport (18 atoms, 3 bands, 5,517 irreducible k-points): 2.5 min on 32 vCPUs (AMD EPYC).", "Together these used 6.1 vCPU-hours."]}}